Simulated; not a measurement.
{"formula": "Cs2Nb3O5Cl7", "space_group": "C2/c", "property": "effective masses", "method": {"name": "r²SCAN+rVV10 without spin–orbit coupling or phonons, as the bare bands' conductivity masses, averaged over each edge's carriers at 300 K", "program": "The DFT code and BoltzTraP2 26.3.1"}, "notes": ["A carrier's mass is the harmonic mean over directions.", "The distance to the next band is the least at one k-point, among the states within 0.1 eV of the edge.", "A density-of-states mass gives the effective density of states at 300 K, and can lie under the conductivity mass where a band isn't parabolic.", "Values are capped at 50 mₑ. A heavier mass is only rough, and the interpolation's noise can make it far too light.", "The remaining notes are on the crystal's structure and ground state.", "The gap in r²SCAN+rVV10 is typically 20 to 30% too narrow, by our tests."], "caution": "Some of these results are doubtful; see the notes after them.", "structure": {"cell": {"a": 17.177, "b": 8.874, "c": 11.096, "beta": 109.7}, "sites": [["Cs", "8f", 0.1996, 0.0468, 0.3545], ["Nb", "4e", 0, 0.4657, 0.25], ["Nb", "8f", 0.0028, 0.2128, 0.976], ["O", "4a", 0, 0, 0], ["O", "8f", 0.0008, 0.3981, 0.8764], ["O", "8f", 0.0007, 0.2868, 0.1247], ["Cl", "4e", 0, 0.9051, 0.25], ["Cl", "8f", 0.1467, 0.2102, 0.616], ["Cl", "8f", 0.1481, 0.4414, 0.3257], ["Cl", "8f", 0.1515, 0.2178, 0.0419]], "relaxed_in": "r²SCAN+rVV10", "starting_structure": "a calculated one from the Materials Project"}, "values": {"electron_mass_mₑ": 16, "electron_masses_by_direction_mₑ": {"along b": 8.7, "at 14° from c": 18, "at 14° from the normal to the bc plane": "over 50"}, "electron_density_of_states_mass_mₑ": 9.8, "effective_density_of_conduction_states_at_300_K_per_cm3": 7.7e+20, "conduction_bottom_at": "Γ", "distance_to_the_next_conduction_band_eV": 0.0, "hole_mass_mₑ": 6.5, "hole_masses_by_direction_mₑ": {"along b": 3.7, "at 3° from c": 5.7, "at 3° from the normal to the bc plane": "over 50"}, "hole_density_of_states_mass_mₑ": 7.1, "effective_density_of_valence_states_at_300_K_per_cm3": 4.7e+20, "valence_top_at": "Γ", "distance_to_the_next_valence_band_eV": 0.0}, "ground_state": {"method": "r²SCAN+rVV10", "program": "dft", "energy_above_hull_meV_per_atom": 0, "magnetic_order": "none"}, "notes_on_the_results": {"notes": ["Electrons, whose edge lies at Γ: 8.74 mₑ along b, 18.2 at 14° from c and 52 at 14° from the normal to the bc plane, with a harmonic mean of 15.9. Their density-of-states mass, with all bands and valleys, is 9.77 mₑ. At the edge's own wavevector, the next band lies 0.06 eV higher. Among the states within 0.1 eV of the edge, that vertical distance falls to zero.", "Holes, whose edge lies at Γ: 3.72 mₑ along b, 5.65 at 3° from c and 52 at 3° from the normal to the bc plane, with a harmonic mean of 6.45. Their density-of-states mass, with all bands and valleys, is 7.07 mₑ. At the edge's own wavevector, the next band lies 0.15 eV lower. Among the states within 0.1 eV of the edge, that vertical distance falls to zero."], "on_the_method": {"known_error": "We have no test on bands as narrow as its electrons' and holes', whose masses depend strongly on the functional, and whose real carriers often hop as small polarons."}}, "run_times": {"this_property": ["r²SCAN+rVV10 single point with band energies, 5 runs (34 atoms, 15 k-points): from 19 s (bands at 23 k-points) to 2.2 min (bands at 320 k-points) on 16 vCPUs (AMD EPYC), summing to 5.9 min.", "BoltzTraP2, band interpolation and Boltzmann transport (34 atoms, 19 bands, 414 irreducible k-points): 6 s on 4 vCPUs (AMD EPYC).", "Together these used 95 vCPU-minutes."]}}